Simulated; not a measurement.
{"formula": "C14H15ClO2S", "space_group": "P-1", "property": "effective masses", "method": {"name": "r²SCAN+rVV10 without spin–orbit coupling or phonons, as the bare bands' conductivity masses, averaged over each edge's carriers at 300 K", "program": "The DFT code and BoltzTraP2 26.3.1"}, "notes": ["A carrier's mass is the harmonic mean over directions.", "The distance to the next band is the least at one k-point, among the states within 0.1 eV of the edge.", "A density-of-states mass gives the effective density of states at 300 K, and can lie under the conductivity mass where a band isn't parabolic.", "Coordinates of k are in the reciprocal axes of the conventional cell.", "The remaining notes are on the crystal's structure and ground state.", "In a crystal of molecules, the gap in r²SCAN+rVV10 was typically 35 to 45% narrower than by G₀W₀ in our tests."], "structure": {"cell": {"a": 6.262, "b": 8.873, "c": 11.757, "alpha": 74.26, "beta": 77.9, "gamma": 88.01}, "sites": [["C", "2i", 0.0077, 0.2597, 0.3849], ["C", "2i", 0.0261, 0.921, 0.8516], ["C", "2i", 0.0511, 0.4349, 0.3248], ["C", "2i", 0.0587, 0.9399, 0.1301], ["C", "2i", 0.0577, 0.2032, 0.8253], ["C", "2i", 0.09, 0.6856, 0.134], ["C", "2i", 0.123, 0.2301, 0.4911], ["C", "2i", 0.2384, 0.9269, 0.785], ["C", "2i", 0.2721, 0.2085, 0.7603], ["C", "2i", 0.2776, 0.7661, 0.068], ["C", "2i", 0.2794, 0.4708, 0.343], ["C", "2i", 0.3381, 0.3236, 0.4354], ["C", "2i", 0.3563, 0.0687, 0.7414], ["C", "2i", 0.481, 0.7178, -0.0002], ["H", "2i", 0.0264, 0.276, 0.5628], ["H", "2i", 0.0651, 0.1889, 0.1111], ["H", "2i", 0.0759, 0.4954, 0.6356], ["H", "2i", 0.0863, 0.192, 0.323], ["H", "2i", 0.1659, 0.7718, 0.5892], ["H", "2i", 0.1467, 0.1058, 0.5308], ["H", "2i", 0.2745, 0.576, 0.3747], ["H", "2i", 0.3114, 0.8201, 0.7693], ["H", "2i", 0.3688, 0.3161, 0.7268], ["H", "2i", 0.4011, 0.4936, 0.2581], ["H", "2i", 0.4146, 0.3527, 0.5024], ["H", "2i", 0.4011, 0.3283, 0.9432], ["H", "2i", 0.4428, 0.6265, 0.9605], ["H", "2i", 0.4545, 0.2543, 0.3888], ["H", "2i", 0.4442, 0.1816, 0.0723], ["O", "2i", 0.1833, 0.5441, 0.8454], ["O", "2i", 0.2623, 0.9206, 0.0664], ["S", "2i", 0.0469, 0.4828, 0.1643], ["Cl", "2i", 0.3773, 0.9301, 0.3408]], "relaxed_in": "r²SCAN+rVV10", "starting_structure": "a measured one from the Crystallography Open Database"}, "values": {"electron_mass_mₑ": 4.5, "electron_masses_by_direction_mₑ": {"at 2° from a": 2.1, "at 6° from b": 6.6, "at 6° from the normal to the ab plane": 25}, "electron_density_of_states_mass_mₑ": 4.0, "effective_density_of_conduction_states_at_300_K_per_cm3": 2e+20, "conduction_bottom_at": "zone-boundary point k = (0.5, −0.5, 0)", "distance_to_the_next_conduction_band_eV": 0.08, "hole_mass_mₑ": 18, "hole_masses_by_direction_mₑ": {"at 4° from the normal to the ac plane": 9.7, "at 6° from the normal to the bc plane": 27, "at 3° from c": 34}, "hole_density_of_states_mass_mₑ": 9.0, "effective_density_of_valence_states_at_300_K_per_cm3": 6.7e+20, "valence_top_at": "zone-boundary point k = (0, 0.5, 0.5)", "distance_to_the_next_valence_band_eV": 0.07}, "ground_state": {"method": "r²SCAN+rVV10", "program": "dft", "energy_above_hull_meV_per_atom": 193, "magnetic_order": "none"}, "notes_on_the_results": {"on_the_method": {"known_error": "We have no test on crystals of molecules or on bands as narrow as its electrons' and holes', whose masses depend strongly on the functional, and whose real carriers often hop as small polarons."}}, "run_times": {"this_property": ["r²SCAN+rVV10 single point with band energies, 4 runs (66 atoms, 16 k-points): from 24 s (bands at 50 k-points) to 1.8 min (bands at 320 k-points) on 16 vCPUs (Intel Xeon), summing to 4.5 min.", "BoltzTraP2, band interpolation and Boltzmann transport (66 atoms, 6 bands, 277 irreducible k-points): 2 s on 4 vCPUs (AMD EPYC).", "Together these used 73 vCPU-minutes."]}}